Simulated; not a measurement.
{"formula": "La4FeBi2", "space_group": "I4/mmm", "property": "plasma frequency and Fermi velocity", "method": {"name": "r²SCAN+rVV10", "program": "The DFT code and BoltzTraP2 26.3.1", "known_error": "In our tests on 28 metals, its plasma frequencies missed the measured ones by 13% in the median and were mostly too high, most of all in the magnets Fe and FeSn, at 1.7 and 2.6 times the measured."}, "notes": ["BoltzTraP2 interpolated the bands from 244 irreducible k-points. The sums over the Fermi surface are at 300 K, without spin–orbit coupling. The plasma frequency is Drude's, unscreened. All electrons are taken to have one mean free path λ, which isn't calculated. Correlations that make electrons heavier are left out.", "These are the figures of the magnetic order that is given, and can change much with that order.", "The remaining notes are on the crystal's structure and ground state.", "r²SCAN puts the magnetic metals Cr, Fe and Co too low in energy beside many of their compounds, so one that has been made can seem unstable, most of all where that element is among its competing phases."], "caution": "The crystal's structure or ground state is in some doubt; see the notes after the results.", "structure": {"cell": {"a": 4.96, "c": 17.814}, "sites": [["La", "4c", 0, 0.5, 0], ["La", "4e", 0, 0, 0.1676], ["Fe", "2a", 0, 0, 0], ["Bi", "4e", 0, 0, 0.3562]], "relaxed_in": "r²SCAN+rVV10", "starting_structure": "a calculated one from the Alexandria database"}, "values": {"plasma_frequency_eV": 2.89, "rms_fermi_velocity_1e5_m_per_s": 3.81, "resistivity_times_mean_free_path_1e-16_ohm_m2": 24.8, "lowest_plasma_frequency_eV": 2.53, "highest_plasma_frequency_eV": 3.05, "resistivity_times_mean_free_path_along_best_axis_1e-16_ohm_m2": 23.5, "resistivity_times_mean_free_path_along_worst_axis_1e-16_ohm_m2": 28.0, "spin_polarisation_of_current_percent": -13}, "ground_state": {"method": "r²SCAN+rVV10", "program": "dft", "energy_above_hull_meV_per_atom": 116, "magnetic_order": "ferromagnetic", "kind_of_order_is_decided_in_this_method": false}, "notes_on_the_results": {"notes": ["The plasma frequency is 3.05 eV in the ab plane and 2.53 along c, with a root mean square of 2.89.", "The resistivity times λ is 23.5 × 10⁻¹⁶ Ω m² in the ab plane and 28.0 along c, with a harmonic mean of 24.8.", "The mean plasma frequency is 1.90 eV for the majority spin and 2.17 eV for the minority spin, which add in squares. In these sums the two spins have 0.35 and 0.34 states per eV and atom, with root-mean-square velocities of 3.54 and 4.06 × 10⁵ m/s. With one relaxation time, the current's spin polarisation is 13%, in favour of the minority spin.", "The remaining notes are on the crystal's structure and ground state.", "The magnetic order is undecided, since the lowest states are too close to rank with confidence. DFT often gives a metal weak moments that the real one lacks, so this one's may not be real."]}, "run_times": {"this_property": ["r²SCAN+rVV10 single point with band energies, 5 runs (7 atoms, 392 k-points, spin-polarised): from 13 s (bands at 46 k-points) to 45 s (bands at 320 k-points) on 16 vCPUs (AMD EPYC), summing to 2.4 min.", "BoltzTraP2, band interpolation and Boltzmann transport, 3 runs (7 atoms, 10 bands): from 4 s (46 irreducible k-points) to 7 s (244 irreducible k-points) on 4 vCPUs (AMD EPYC), summing to 16 s.", "Together these used 39 vCPU-minutes."]}}